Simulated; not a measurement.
{"formula": "Te", "space_group": "P3_121", "property": "an insulator's quasiparticle gap, as photoemission measures it", "method": {"name": "G₀W₀, starting from the crystal as relaxed in r²SCAN+rVV10", "program": "dft", "settings": {"start": "HSE06"}, "as_run": ["G₀W₀ from HSE06, by the DFT code, on the structure that r²SCAN+rVV10 relaxed in the DFT code, with the screening's full dependence on frequency and without spin–orbit coupling or phonons."], "by_quantity": ["band gap, least direct gap: G₀W₀ from HSE06"], "in_general": "One step of many-body perturbation theory corrects a starting functional's band edges for screened exchange and correlation. Excitons, phonons and spin–orbit coupling, which usually lower absorption edges, are left out. Started from r²SCAN it averaged 0.1 eV above 24 simple solids' measured gaps, and started from HSE06 0.3, scattering by 0.2. From r²SCAN, shallow filled d levels left gaps too narrow, by 1.4 eV in CuCl and 0.5 in ZnO, probably partly because our basis is incomplete. The DFT code calculates the quasiparticle levels. Our own scripts extrapolate them in plane waves and k-points, interpolate the corrections onto the crystal's denser bands, and for heavy atoms may estimate spin–orbit coupling from its effect in r²SCAN."}, "notes": ["G₀W₀ from HSE06, by the DFT code, on the structure that r²SCAN+rVV10 relaxed in the DFT code, with the screening's full dependence on frequency and without spin–orbit coupling or phonons."], "caution": "Some of these results are doubtful; see the notes after them.", "values": {"band_gap_by_G₀W₀_from_HSE06_in_eV": 0.64, "least_direct_gap_by_G₀W₀_from_HSE06_in_eV": 0.67, "excess_of_the_least_direct_gap_over_the_band_gap_by_G₀W₀_from_HSE06_in_eV": 0.03}, "structure": {"cell": {"a": 4.466, "c": 5.949}, "sites": [["Te", "3a", 0.2649, 0, "1/3"]], "relaxed_in": "r²SCAN+rVV10", "starting_structure": "a measured one from the Crystallography Open Database"}, "notes_on_the_results": {"notes": ["Band gap by G₀W₀: 0.64 eV, indirect, from a point near k = (0.33, 0.33, 0.47) to H. At their nearest, the two edges' k-points lie 0.03 Å⁻¹ apart. The least direct gap is 0.67 eV, at H. Here k is in the reciprocal axes of the conventional cell.", "In HSE06, G₀W₀'s two edge states lie 0.59 eV apart. With bare exact exchange in place of HSE06's exchange and correlation they would lie 4.3 eV apart, so screening takes back 3.6 eV. The quasiparticles' weights Z are 0.76 at the top and 0.76 at the bottom.", "Convergence: 144 k-points, with the screening and the empty bands cut off at 100 eV, give an unconverged 0.62 eV. Extrapolating the mesh, from 72 and 144 points, changes that by −0.03 eV. Extrapolating the basis, by runs with harder PAW files and cutoffs of up to 400 eV on a coarser mesh, and by a remainder that is fitted to higher cutoffs in small cells, changes it by +0.04 eV. The numerical error is about ±0.06 eV, mostly from the basis.", "Spin–orbit coupling on Te can narrow the gap by tenths of an eV or more where its p or d states form a band edge, above all a degenerate one. It leaves r²SCAN with a least direct gap of 0.14 eV, too narrow to rule out an inversion of the bands, so its effect isn't estimated."], "on_the_method": {"caveats": ["Spin–orbit coupling on Te can narrow the gap by tenths of an eV or more where its p or d states form a band edge, above all a degenerate one. It leaves r²SCAN with a least direct gap of 0.14 eV, too narrow to rule out an inversion of the bands, so its effect isn't estimated.", "The numerical error is about ±0.06 eV, mostly from the basis."], "uncertainty_of_the_calculation": {"band gap": "0.06 eV"}}}, "run_times": {"this_calculation": ["G₀W₀@HSE06 quasiparticle energies with their ground state, 2 runs (3 atoms, 257 bands, 100 eV screening cutoff): 9 s (6 k-points) and 50 s (72 k-points) on 4 vCPUs.", "G₀W₀@HSE06 quasiparticle energies with their ground state, 4 runs (3 atoms): from 10 s (6 k-points, 518 bands, 165 eV screening cutoff) to 52 s (6 k-points, 1,890 bands, 400 eV screening cutoff) on 16 vCPUs (AMD EPYC), summing to 1.8 min.", "r²SCAN+rVV10 single point with band energies (3 atoms, 288 k-points, bands at 24 k-points): 6 s on 4 vCPUs (Intel Xeon Platinum 8488C).", "r²SCAN single point, 2 runs (3 atoms): 4 s (100 k-points) and 4 s (525 k-points) on 4 vCPUs.", "r²SCAN single point with band energies, 5 runs (3 atoms, 288 k-points): from 4 s (bands at 5 k-points) to 12 s (bands at 132 k-points) on 4 vCPUs, summing to 40 s.", "r²SCAN+SOC single point with band energies (3 atoms, 144 k-points, with a search for the band edges over many further k-points): 11 s on 4 vCPUs (AMD EPYC 9R45).", "Together these used 36 vCPU-minutes."]}}